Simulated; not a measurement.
{"formula": "Zr2VAgN", "space_group": "P4/mmm", "property": "optical response and colour of a metal", "method": {"name": "r²SCAN", "program": "dft", "known_error": "In our tests on 21 metals, its reflectance near 633 nm missed the measured one by 4 percentage points in the median, but by 19 to 28 in copper, TiN and AuAl₂, and in an earlier test by 38 in VN."}, "notes": ["The spectrum is that of independent particles, without local fields or spin–orbit coupling. The free electrons' damping isn't calculated, but taken as 0.1 eV. The transitions between bands are smeared by 0.1 eV, and their lifetimes, which would smooth peaks and dips, are left out.", "A reflectance is a flat surface's at normal incidence, and the colour is that of its mirror reflection in daylight. They and ε are means over polarisations. The film is free-standing and has that mean ε, and the sunlight is AM1.5G. The sphere is far smaller than the wavelength, and a value for a range is a mean over photon energy.", "r²SCAN puts the filled d bands of Ag too high, so any transitions from them begin too low, in a true metal by some tenths of an eV. These are the figures of the magnetic order that is given, and can change much with that order. The plasma energy and colour can be far off if the moments are false.", "The lowest plasmon is taken as the first energy at which ε₁ rises through zero with an ε₂ under 2, or under 5 if that zero is sharp. The strongest peak of energy loss can lie far higher. Over 8 eV ε₁ often grazes zero, so the plasmon can be many eV wide, and another zero could have counted. Its energy hasn't been tested against measurement.", "The remaining notes are on the crystal's structure and ground state.", "r²SCAN can give a metal moments that are too large, or that the real one lacks, and can choose the wrong order."], "values": {"unscreened_plasma_energy_of_free_electrons_eV": 3.12, "least_unscreened_plasma_energy_over_polarisations_eV": 2.53, "polarisation_of_plasmon_and_onset": "across c", "lowest_plasmon_eV": 13.27, "interband_onset_eV": null, "reflectance_percent": {"450 nm": 52, "550 nm": 55, "633 nm": 51, "650 nm": 51}, "permittivity_at_633_nm": {"ε1": 6.7, "ε2": 21}, "interband_ε2": {"0.5 eV": 18, "0.75 eV": 37, "1 eV": 29, "1.25 eV": 20, "1.5 eV": 19, "2 eV": 21, "3 eV": 11, "5 eV": 7.3}, "colour_CIELAB": {"L*": 78, "a*": -4, "b*": 2, "C*": 5}, "sunlight_absorbed_by_an_opaque_piece_percent": 47, "daylight_through_a_10_nm_film_percent": 20, "width_of_hyperbolic_range_eV": 0.0, "absorption_of_a_small_sphere_in_water_um2_per_um3": {"400 to 700 nm": 15, "700 to 1350 nm": 5.3}, "mean_interband_ε2_from_800_to_2500_nm": 25}, "structure": {"cell": {"a": 4.489, "c": 4.008}, "sites": [["Zr", "2e", 0, 0.5, 0.5], ["V", "1a", 0, 0, 0], ["Ag", "1c", 0.5, 0.5, 0], ["N", "1b", 0, 0, 0.5]], "relaxed_in": "r²SCAN", "starting_structure": "a calculated one from the Alexandria database"}, "ground_state": {"method": "r²SCAN", "program": "dft", "energy_above_hull_meV_per_atom": 56, "magnetic_order": "antiferromagnetic"}, "notes_on_the_results": {"notes": ["The free electrons' plasma energy is 3.12 eV (3.4 across c and 2.5 along c). The plasmon is given for light polarised across c, where the crystal conducts best. That polarisation's ε₁ first rises through zero at 0.57 eV, but with an ε₂ of 29 that is too damped to count as a plasmon. The lowest zero that is sharp, or has little loss, is the plasmon at 13.27 eV.", "Up to 8 eV, the mean ε₂ of the transitions between bands has local peaks of 38 at 0.8 eV, 24 at 2.2 eV and 8.7 at 6.2 eV. For light polarised across c, the ε₂ of the transitions between bands is already over 1 at 0.3 eV, the lowest energy that is looked at, so no onset is given. A clear window, in which it stays under 1 just above the plasmon, is looked for only where the plasmon lies under 5 eV.", "At 633 nm, depending on the polarisation, it reflects 52% across c and 49% along c, a contrast of 2 points by the unrounded values.", "The absorption of a small sphere of it in water has no strong, clear peak between 0.5 and 5 eV, but rises to 57 μm² per μm³ by 5 eV. The sphere's plasmon needs ε₁ near −3.5 and a small ε₂.", "From 4.18 eV to 4.74 eV, ε₁ is negative for one polarisation and positive for another, and that is the widest of several such stretches. But to count as hyperbolic it has to be larger in size than ε₂ in both, and no such range is 0.05 eV wide. Within that stretch it comes nearest at 4.32 eV, where ε is −0.68 + 8.6i across c and 2.0 + 6.2i along c."]}, "run_times": {"this_property": ["r²SCAN single point with independent-particle optics (10 atoms, 512 k-points, 141 bands, k·p interpolation between the k-points, spin-polarised): 4.0 min on 4 vCPUs (AMD EPYC)."]}}